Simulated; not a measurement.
{"formula": "BeAl2O4", "space_group": "Pnma", "property": "the gap and the moments in HISS, a hybrid with two range separations", "method": {"name": "a middle-range hybrid, starting from the crystal as relaxed in r²SCAN", "program": "dft", "run_in": "HISS", "in_general": "HISS has exact exchange only at middle range (Lucero et al., 2012). Spin–orbit coupling and zero-point motion are left out. Allowing for those, in our tests it usually beat HSE06 in main-group semiconductors above 1.5 eV (tetrahedral ones mostly within 0.3), copper and silver halides, and wide-gap ionic crystals, though there it stays too narrow. Narrower gaps were too wide, and transition-metal oxides' by up to 3 eV. The DFT code gives the levels and the moments, and our own scripts find the band edges among them.", "caveats": ["The authors of HISS fitted its three parameters partly to the band gaps of a small set of solids, and this crystal may have been among them."]}, "notes": ["The DFT code calculated the crystal as relaxed in r²SCAN, with no atom moved, in HISS, which has exact exchange only at middle range, on PBE: at most 36%, where two electrons are 0.8 Å apart, and none where they meet or are far apart."], "values": {"band_gap_by_HISS_in_eV": 9.63, "excess_of_the_least_direct_gap_over_the_band_gap_by_HISS_in_eV": 0}, "structure": {"cell": {"a": 9.403, "b": 5.473, "c": 4.422}, "sites": [["Be", "4c", 0.0925, 0.25, 0.4328], ["Al", "4a", 0, 0, 0], ["Al", "4c", 0.2726, 0.25, 0.9949], ["O", "4c", 0.0903, 0.25, 0.7868], ["O", "4c", 0.4333, 0.25, 0.241], ["O", "8d", 0.1632, 0.0157, 0.2568]], "relaxed_in": "r²SCAN", "starting_structure": "a measured one from the Crystallography Open Database"}, "notes_on_the_results": {"notes": ["Band gap (HISS): 9.63 eV, direct, at Γ. r²SCAN's own gap is 7.35 eV, and direct."]}, "run_times": {"this_calculation": ["HISS single point with band energies (28 atoms, 30 k-points, bands at 4 k-points): 65 s on 16 vCPUs (Intel Xeon)."]}}